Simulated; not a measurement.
{"material": "amorphous SiO₂/largely crystalline HfO₂ with an oxide layer of 75% Ta and 25% Ce", "family": "dipole layers between amorphous silica and largely crystalline hafnia", "design": {"dopant": "Ce", "codopant": "Ta", "share": 75}, "added_cations_1e14_per_cm2": {"Ce": 1.81, "Ta": 5.44}, "method": "Learned potentials made this structure. NEP89 quenched the two films, and PET-MAD relaxed them, and then, with every mass set to 25 u, melted the middle of the stack at 5000 K, held it at 3200 K for 4.5 ps, cooled it to 1400 K in 9 ps and then to 100 K, and relaxed it. r²SCAN at 500 eV (PAW, Γ point, dipole correction) then relaxed it for up to 12 steps, towards 0.12 eV/Å. Atoms tagged 0 stayed where the potentials put them, and those tagged 2 moved as one body. The undoped stacks' and crystalline oxides' values were calculated beforehand in the DFT code, with the same PAW files. A threshold shift is the vacuum step of a blank, which is the same stack with a layer of HfO₂, less this stack's.", "check_against_measurements": "This method missed its check: for six elements, differences between mean shifts were 0.32 V off, where 0.25 was allowed and predicting no change gives 0.44. That supports a large change's direction, and not its size. The other quantities are unchecked. No measured shift was compared for Ce.", "limits": "There is no silicon channel, gate metal or fixed charge, and the layer was put at the interface by hand. The potentials have no explicit long-range electrostatics. PET-MAD's energies favour large dipoles more than r²SCAN's do, so it probably exaggerates differences between layers. The slab's free faces can set its gap. The melt's height is fixed by an assumed volume for each oxide, which the added thickness mostly repeats.", "note": "This is one small glass. Its step scatters from glass to glass by 0.6 to 1.2 V, depending on the layer, so only the mean of many is a prediction. A state's shares are as the DFT code divides it among the atoms, and another division would give other shares.", "zero_of_the_shifts": "The blank only adds HfO₂ to HfO₂, which should shift nothing, yet its vacuum step lies 0.26 ± 0.05 V from that of the stack with no layer, for an unknown cause. So the zero of these shifts is unsure by about that much, and those from the blank were mostly more negative than the measured ones.", "threshold_shift_of_all_cells_V": {"mean": -0.377, "standard_error": 0.063, "cells": 125, "mean_from_the_stack_with_no_layer": -0.113}, "r2SCAN": {"vacuum_step_hafnia_less_silica_eV": -1.881, "slab_gap_eV": 1.394, "highest_filled_state_shares": {"Si": 0.01, "O": 0.95, "Hf": 0.0, "Ta": 0.02, "Ce": 0.02}, "lowest_empty_state_shares": {"Si": 0.0, "O": 0.03, "Hf": 0.0, "Ta": 0.0, "Ce": 0.96}, "threshold_shift_V": 0.097, "largest_force_left_eV_per_angstrom": 0.369, "dopants": {"Ce": {"effective_coordination_number": 4.84, "oxygen_bond_angstrom": 2.222, "share_of_its_oxygens_on_Si": 0.64, "share_of_its_oxygens_on_Hf": 0.45}, "Ta": {"effective_coordination_number": 5.08, "oxygen_bond_angstrom": 1.93, "share_of_its_oxygens_on_Si": 0.33, "share_of_its_oxygens_on_Hf": 0.44}}, "Si_O_Si_bridges": 39, "oxygens_on_one_Si": 19, "O_O_bonds": 0}, "structure_from_the_learned_potentials": {"cell_angstrom": [10.5, 10.5, 30.0], "elements": "Si Si Si O O Si O Si O O O O O Si O Si O Si O O O Si O O Si O O O O O Si Si Si O Si Si O Si O O O O Si O Si O O O O O Si Si O O O Si Si O O O Si O O Si O O O O O O O O O O Hf O Hf Hf Hf O O Hf O O O O O O Hf Hf O Hf Hf O O Hf Hf O O Hf Hf Hf O O O Hf O Hf O Hf Hf O O O O O Hf O O Hf O O O O O O O O O O Hf O O O O O Hf O O Hf O O O Hf Ta O O O Ta Ta O O O O O O O O Ce O O O O Ce O Ta O O Ta O Ta", "tags": "011111111000010101011101111100100011001111100111110000000001000010010111211122221121122112212122121221212111221211121122111121211211222121222221111111111111111111111111111", "positions_angstrom": [[6.223, 4.49, 6.68], [6.036, 4.441, 9.687], [8.107, 2.623, 10.81], [2.752, 5.629, 11.632], [9.191, 5.613, 17.009], [1.618, 4.464, 11.272], [1.004, 4.697, 9.753], [9.689, 7.203, 17.424], [0.396, 4.383, 12.303], [4.187, 0.811, 6.03], [7.568, 8.087, 6.132], [6.368, 3.982, 8.208], [7.666, 4.291, 5.932], [5.254, 6.994, 14.377], [9.73, 7.758, 7.613], [5.528, 9.286, 12.326], [4.166, 2.169, 8.224], [10.303, 4.526, 16.403], [9.373, 4.705, 7.867], [7.67, 4.345, 14.473], [2.576, 0.708, 13.008], [2.45, 9.616, 12.769], [4.89, 8.663, 6.485], [10.307, 7.804, 15.935], [9.271, 7.4, 11.688], [7.024, 5.671, 9.946], [7.946, 7.738, 10.835], [6.316, 9.534, 10.867], [3.679, 10.112, 8.323], [10.27, 10.38, 7.34], [7.245, 10.327, 9.658], [9.988, 9.17, 8.354], [6.169, 7.696, 6.94], [6.127, 0.39, 8.505], [6.625, 7.224, 10.063], [3.777, 6.289, 10.538], [9.416, 6.224, 5.583], [9.2, 7.764, 6.078], [9.28, 3.25, 9.895], [5.138, 7.179, 10.824], [6.367, 7.014, 15.613], [0.075, 7.253, 10.695], [1.39, 8.159, 10.258], [8.571, 9.499, 9.031], [10.389, 3.931, 8.879], [5.971, 8.046, 13.31], [7.918, 1.062, 10.458], [6.558, 3.257, 10.683], [2.723, 7.311, 9.806], [2.453, 3.09, 11.293], [9.216, 4.729, 6.237], [3.746, 9.859, 6.703], [6.428, 7.874, 8.564], [5.076, 3.48, 6.075], [2.205, 9.547, 6.163], [0.645, 10.102, 6.007], [0.906, 2.618, 6.338], [0.977, 9.071, 8.974], [0.717, 1.18, 5.535], [4.484, 4.953, 9.842], [3.995, 2.358, 6.604], [5.842, 6.102, 6.642], [2.51, 2.918, 6.212], [4.596, 0.791, 8.986], [4.458, 0.97, 10.557], [0.59, 2.769, 7.958], [10.373, 3.712, 5.661], [1.6, 9.203, 11.458], [10.183, 8.895, 5.312], [2.842, 9.045, 19.01], [3.93, 9.104, 12.318], [4.633, 2.928, 14.163], [9.861, 4.751, 22.866], [3.787, 7.365, 14.968], [8.183, 5.012, 19.359], [8.287, 8.169, 17.392], [1.112, 0.616, 23.159], [6.36, 8.524, 24.256], [2.856, 3.278, 24.258], [6.36, 9.998, 22.867], [6.57, 3.833, 18.976], [10.064, 2.541, 20.59], [6.36, 2.026, 22.673], [1.148, 0.948, 21.045], [8.029, 8.677, 20.816], [4.608, 1.981, 24.631], [1.11, 1.986, 24.631], [4.596, 0.923, 21.085], [6.483, 2.4, 20.539], [9.86, 3.28, 24.258], [2.862, 10.001, 22.872], [9.938, 7.846, 20.648], [6.357, 3.276, 24.258], [4.734, 3.463, 20.613], [1.11, 7.234, 24.632], [9.863, 8.529, 24.26], [4.587, 10.224, 19.491], [2.861, 2.028, 22.673], [9.995, 4.162, 19.207], [4.61, 0.614, 23.158], [4.608, 5.862, 23.152], [7.974, 10.193, 19.317], [6.363, 7.274, 22.669], [9.874, 2.986, 16.698], [8.106, 1.981, 24.629], [10.218, 9.195, 14.531], [6.068, 9.723, 16.33], [2.977, 2.423, 20.564], [8.111, 7.231, 24.625], [1.11, 5.867, 23.155], [6.331, 7.5, 20.582], [1.106, 4.428, 24.685], [1.055, 10.254, 17.463], [5.178, 4.476, 16.793], [1.304, 3.563, 20.796], [4.609, 4.422, 24.679], [1.392, 4.997, 19.117], [2.94, 0.983, 19.141], [9.866, 2.03, 22.675], [2.861, 8.526, 24.258], [4.672, 6.129, 20.884], [6.386, 6.438, 18.713], [6.293, 9.014, 19.016], [8.207, 0.946, 20.887], [8.108, 4.424, 24.681], [7.876, 6.065, 21.046], [9.863, 10.001, 22.871], [9.251, 6.801, 19.1], [9.925, 9.541, 19.441], [6.359, 4.748, 22.866], [2.914, 7.514, 20.51], [6.246, 0.978, 19.123], [4.612, 7.229, 24.625], [2.859, 7.278, 22.671], [9.871, 7.28, 22.672], [0.774, 7.272, 18.084], [8.109, 5.863, 23.154], [1.128, 6.266, 20.846], [2.857, 4.75, 22.87], [8.11, 0.612, 23.158], [4.612, 9.671, 24.683], [8.109, 9.673, 24.684], [1.112, 9.676, 24.688], [4.75, 4.812, 18.92], [9.213, 4.418, 13.304], [8.546, 2.87, 12.353], [4.474, 7.988, 17.423], [5.775, 0.17, 13.249], [6.698, 0.321, 14.96], [6.36, 7.939, 17.215], [9.582, 8.489, 12.807], [4.606, 8.705, 20.847], [0.011, 0.581, 15.23], [8.539, 0.454, 17.464], [1.222, 4.888, 17.068], [6.71, 2.088, 15.495], [5.289, 5.438, 13.959], [1.688, 9.011, 14.07], [2.504, 7.699, 16.732], [2.988, 3.751, 18.905], [8.276, 10.078, 14.571], [8.834, 6.017, 12.455], [10.346, 4.661, 14.8], [3.958, 2.084, 12.297], [3.086, 6.284, 18.851], [5.863, 3.96, 15.12], [8.225, 3.462, 20.798], [1.268, 8.812, 20.833], [1.27, 10.272, 19.404], [0.11, 1.514, 18.926], [10.174, 1.125, 16.971]]}, "structure_after_r2SCAN": {"cell_angstrom": [10.5, 10.5, 30.0], "elements": "Si Si Si O O Si O Si O O O O O Si O Si O Si O O O Si O O Si O O O O O Si Si Si O Si Si O Si O O O O Si O Si O O O O O Si Si O O O Si Si O O O Si O O Si O O O O O O O O O O Hf O Hf Hf Hf O O Hf O O O O O O Hf Hf O Hf Hf O O Hf Hf O O Hf Hf Hf O O O Hf O Hf O Hf Hf O O O O O Hf O O Hf O O O O O O O O O O Hf O O O O O Hf O O Hf O O O Hf Ta O O O Ta Ta O O O O O O O O Ce O O O O Ce O Ta O O Ta O Ta", "tags": "011111111000010101011101111100100011001111100111110000000001000010010111211122221121122112212122121221212111221211121122111121211211222121222221111111111111111111111111111", "positions_angstrom": [[6.223, 4.49, 6.68], [6.128, 4.527, 9.669], [8.148, 2.67, 10.852], [2.844, 5.628, 11.562], [10.054, 5.794, 16.877], [1.834, 4.384, 11.1], [1.045, 4.72, 9.695], [10.468, 7.426, 17.223], [0.709, 4.015, 12.188], [4.187, 0.811, 6.03], [7.568, 8.087, 6.132], [6.368, 3.982, 8.208], [7.666, 4.291, 5.932], [5.87, 7.062, 14.17], [9.73, 7.758, 7.613], [5.761, 9.411, 12.233], [4.166, 2.169, 8.224], [11.217, 4.882, 16.08], [9.373, 4.705, 7.867], [8.271, 4.444, 14.602], [2.929, 0.879, 12.931], [2.726, 9.812, 12.627], [4.89, 8.663, 6.485], [11.402, 7.873, 15.875], [9.461, 7.362, 11.713], [7.138, 5.736, 9.898], [8.133, 7.722, 10.87], [6.464, 9.476, 10.74], [3.679, 10.112, 8.323], [10.27, 10.38, 7.34], [7.288, 10.39, 9.595], [9.988, 9.17, 8.354], [6.169, 7.696, 6.94], [6.127, 0.39, 8.505], [6.75, 7.299, 10.083], [3.901, 6.356, 10.53], [9.416, 6.224, 5.583], [9.2, 7.764, 6.078], [9.308, 3.291, 9.929], [5.278, 7.185, 10.891], [7.06, 7.163, 15.306], [0.304, 7.35, 10.79], [1.549, 8.275, 10.25], [8.571, 9.499, 9.031], [10.389, 3.931, 8.879], [6.397, 8.21, 13.13], [7.92, 1.125, 10.438], [6.605, 3.343, 10.714], [2.874, 7.41, 9.815], [2.818, 3.126, 10.969], [9.216, 4.729, 6.237], [3.746, 9.859, 6.703], [6.428, 7.874, 8.564], [5.076, 3.48, 6.075], [2.205, 9.547, 6.163], [0.645, 10.102, 6.007], [0.906, 2.618, 6.338], [0.977, 9.071, 8.974], [0.717, 1.18, 5.535], [4.583, 5.051, 9.782], [3.995, 2.358, 6.604], [5.842, 6.102, 6.642], [2.51, 2.918, 6.212], [4.596, 0.791, 8.986], [4.574, 0.904, 10.567], [0.59, 2.769, 7.958], [10.373, 3.712, 5.661], [1.867, 9.445, 11.307], [10.183, 8.895, 5.312], [3.792, 9.35, 18.666], [4.185, 9.172, 12.331], [5.113, 3.035, 14.052], [10.838, 5.116, 22.535], [4.383, 7.362, 14.77], [9.049, 5.297, 18.991], [9.172, 8.411, 16.675], [2.088, 0.981, 22.828], [7.337, 8.889, 23.925], [3.833, 3.642, 23.928], [7.337, 10.363, 22.536], [7.44, 4.126, 18.651], [10.97, 2.859, 20.277], [7.337, 2.39, 22.343], [2.14, 1.279, 20.722], [9.005, 9.032, 20.563], [5.585, 2.346, 24.3], [2.087, 2.351, 24.301], [5.557, 1.258, 20.74], [7.397, 2.719, 20.219], [10.837, 3.644, 23.928], [3.838, 10.366, 22.542], [10.931, 8.129, 20.242], [7.334, 3.641, 23.927], [5.644, 3.794, 20.331], [2.087, 7.599, 24.301], [10.84, 8.893, 23.93], [5.553, 10.546, 19.14], [3.838, 2.393, 22.342], [10.906, 4.507, 18.912], [5.587, 0.979, 22.827], [5.585, 6.227, 22.821], [8.925, 10.519, 19.05], [7.34, 7.639, 22.338], [11.076, 3.284, 16.327], [9.083, 2.346, 24.299], [10.594, 9.214, 14.52], [6.735, 9.939, 16.079], [3.886, 2.732, 20.243], [9.088, 7.596, 24.294], [2.086, 6.232, 22.825], [7.365, 7.823, 20.246], [2.083, 4.793, 24.354], [1.992, 10.579, 17.144], [5.792, 4.713, 16.598], [2.209, 3.885, 20.527], [5.586, 4.787, 24.349], [2.261, 5.321, 18.916], [3.905, 1.295, 18.806], [10.843, 2.395, 22.344], [3.838, 8.891, 23.928], [5.616, 6.48, 20.55], [7.237, 6.7, 18.371], [7.289, 9.281, 18.646], [9.179, 1.299, 20.579], [9.085, 4.788, 24.35], [8.79, 6.337, 20.73], [10.84, 10.366, 22.541], [9.74, 7.285, 18.773], [10.876, 9.844, 19.105], [7.336, 5.113, 22.536], [3.892, 7.883, 20.203], [7.206, 1.272, 18.819], [5.588, 7.594, 24.294], [3.836, 7.642, 22.341], [10.848, 7.645, 22.342], [1.449, 7.451, 18.203], [9.086, 6.228, 22.823], [2.077, 6.57, 20.608], [3.834, 5.115, 22.539], [9.087, 0.977, 22.828], [5.589, 10.036, 24.352], [9.086, 10.038, 24.353], [2.089, 10.041, 24.358], [5.616, 5.134, 18.702], [9.631, 4.393, 13.236], [8.604, 2.902, 12.392], [5.299, 8.079, 17.089], [6.11, 0.32, 13.05], [7.197, 0.541, 14.662], [7.139, 8.151, 16.889], [9.767, 8.254, 13.007], [5.6, 9.042, 20.489], [0.594, 0.661, 14.966], [9.48, 0.816, 17.247], [2.135, 5.42, 16.695], [7.213, 2.24, 15.38], [5.946, 5.52, 13.708], [1.963, 9.106, 13.858], [3.199, 7.701, 16.525], [3.852, 4.079, 18.636], [8.808, 10.398, 14.262], [9.139, 5.841, 12.243], [10.908, 5.083, 14.516], [4.293, 2.283, 12.179], [3.918, 6.6, 18.571], [6.401, 4.069, 14.971], [9.133, 3.78, 20.45], [2.23, 9.143, 20.512], [2.23, 10.6, 19.084], [1.058, 1.83, 18.635], [11.119, 1.395, 16.649]]}, "run_times": ["melt and quench of 2 cells with the learned potential PET-MAD, 64 runs (171 atoms): 2,213 to 5,624 s each on 4 vCPUs (AMD EPYC, Intel Xeon).", "r²SCAN relaxation, 128 runs (171 atoms): 453 to 12,162 s each on 16 vCPUs (AMD EPYC, Intel Xeon).", "HSE06 single point, 4 runs (171 atoms): 829 to 1,451 s each on 16 vCPUs (Intel Xeon)."]}